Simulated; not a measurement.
{"material": "amorphous Hf₆₇Y₁₉Zr₁₄ oxynitride with 47% N", "nominal_atomic_percent": {"Hf": 26.35, "N": 28.51, "O": 32.15, "Y": 7.47, "Zr": 5.51}, "how_its_cells_were_made": "The learned potential PET-MAD-S 1.6 cooled 6 melts of about 101 atoms (starting temperature 4400 to 4500 K) at 97 to 300 K/ps, with its pressure corrected to DFT's, to 45% of their starting temperature, and then to 300 K in a few ps. VASP, in r²SCAN+rVV10 without spin, then relaxed each glass's atoms and volume at 0 K. Springs kept the hot anions from pairing. So fast a quench leaves more disorder than a real glass has, and the composition may really crystallise or unmix.", "cell": "Number 4 of 6. One cell's values scatter about the glass's.", "atoms_in_the_cell": {"Hf": 27, "N": 29, "O": 33, "Y": 7, "Zr": 6}, "structure": {"method": "A learned potential's quench, last relaxed in r²SCAN+rVV10 by our DFT code.", "cubic_cell_side_angstrom": 11.228, "positions_angstrom": {"Hf": [[6.83, 10.2, 1.49], [7.53, 8.62, 4.43], [2.68, 6.25, 9.34], [8.07, 4.94, 3.91], [10.71, 6.81, 10.83], [0.71, 9.19, 9.12], [5.35, 0.66, 3.63], [5.34, 1.66, 0.61], [2.42, 0.03, 6.33], [7.84, 1.57, 9.04], [1.22, 9.73, 3.96], [2.0, 0.94, 9.29], [4.24, 8.92, 6.97], [6.13, 6.25, 6.06], [7.43, 7.16, 1.2], [10.59, 10.4, 0.84], [1.6, 7.33, 6.1], [4.67, 1.99, 6.55], [2.5, 1.86, 3.27], [10.34, 2.22, 11.0], [5.63, 4.25, 9.21], [10.05, 10.97, 6.46], [2.26, 3.86, 7.26], [11.12, 4.41, 1.91], [3.07, 4.86, 4.26], [7.74, 2.73, 6.06], [10.57, 4.08, 8.55]], "N": [[8.91, 3.05, 4.44], [3.57, 6.09, 11.14], [7.97, 6.68, 5.19], [0.18, 8.01, 4.71], [5.89, 8.45, 5.89], [7.22, 8.73, 11.01], [2.8, 1.8, 7.57], [3.56, 1.12, 4.86], [4.77, 10.93, 7.07], [6.39, 1.35, 5.34], [8.47, 8.11, 2.64], [10.26, 9.87, 8.1], [8.69, 1.21, 7.13], [8.87, 3.25, 9.77], [9.27, 3.27, 1.44], [8.55, 9.95, 5.5], [5.85, 3.54, 11.2], [2.19, 10.37, 8.27], [6.68, 1.11, 2.08], [6.26, 2.69, 7.99], [10.24, 8.8, 10.7], [6.02, 9.92, 3.42], [3.95, 1.17, 2.06], [1.42, 7.56, 10.32], [0.39, 6.43, 1.53], [2.79, 9.12, 5.36], [0.6, 11.13, 5.39], [1.18, 3.58, 3.3], [1.6, 5.32, 5.74]], "O": [[6.68, 4.4, 5.35], [1.6, 0.13, 2.72], [10.05, 5.97, 9.13], [3.16, 7.21, 7.56], [9.05, 6.0, 0.58], [3.63, 1.0, 10.45], [3.78, 4.46, 8.66], [9.57, 4.73, 6.88], [6.64, 5.91, 10.68], [5.63, 7.29, 2.05], [4.01, 3.64, 2.99], [9.3, 0.42, 10.28], [0.01, 9.23, 2.29], [7.18, 10.7, 8.49], [8.79, 10.68, 1.67], [0.4, 3.12, 7.0], [4.91, 8.61, 8.96], [6.19, 5.87, 8.04], [1.26, 4.91, 8.75], [3.13, 6.25, 2.76], [7.1, 5.1, 2.17], [8.08, 8.02, 8.38], [3.83, 3.73, 5.9], [0.45, 7.65, 7.63], [5.03, 10.39, 0.51], [6.56, 0.85, 10.46], [0.15, 4.03, 11.19], [1.09, 10.73, 10.77], [10.05, 5.4, 3.51], [2.77, 8.9, 2.26], [4.5, 6.25, 4.9], [10.79, 1.12, 1.37], [0.37, 2.11, 9.42]], "Y": [[4.37, 8.14, 3.64], [5.13, 10.73, 9.49], [10.98, 3.96, 5.14], [4.85, 5.14, 1.51], [9.56, 7.0, 7.14], [8.86, 1.5, 2.7], [2.9, 10.74, 1.03]], "Zr": [[7.94, 4.22, 0.27], [10.42, 7.44, 3.03], [2.29, 7.18, 1.1], [6.5, 7.52, 9.46], [8.79, 9.7, 9.52], [6.85, 10.83, 6.48]]}}, "density": {"method": "The volume that VASP's r²SCAN+rVV10 gave after the learned potential's quench.", "known_error": "It was 4% from the measured density (root mean square) in 45 oxide glasses and dense films.", "g_per_cm3": 8.12}, "thermal_conductivity": {"method": "Calculated by the harmonic theory of Allen and Feldman, in r²SCAN+rVV10 without spin, by our plane-wave PAW DFT code. That relaxed the cell's atoms again at its volume, to 0.003 eV/Å, and found its force constants by perturbation theory, at 500 eV and Γ. They were interpolated to 4×4×4 wavevectors, with the long-ranged forces of the Born charges. A mode's diffusivity sums its couplings to the others by the heat flux, and we gave that sum's delta function a Gaussian's standard deviation of 1.1 meV, which is four spacings of the lower half of the modes. The modes have Bose–Einstein statistics, and the structure is frozen at every temperature. Anharmonicity, the long free paths of sound waves, any electrons' heat and a film's interfaces are left out.", "known_error": "It usually reads low, and it failed its check on films. For about 55 bulk oxide glasses at room temperature, it gave a median 0.8 of the measured value, and 0.65 to 1.1 for eight in ten. About a quarter of those were measured as diffusivities, which we multiplied by our own heat capacities. For 19 oxide and nitride films the median was 0.8 too, but that range was 0.5 to 1.6, and it predicted the changes between one laboratory's films no better than assuming none. In–Zn and In–Ga–Zn oxides read 0.45 to 0.75, and no oxide of Hf or Zr could be checked. Other temperatures are nearly unchecked, and the cold values can be much lower still, as Si₃N₄'s was at 100 K.", "cautions": ["Some of these results are doubtful; see the notes after them."], "at_300_k_w_per_m_k": 0.775, "along_x_y_and_z_at_300_k_w_per_m_k": [0.756, 0.738, 0.833], "by_temperature_w_per_m_k": {"100 K": 0.413, "150 K": 0.549, "200 K": 0.65, "250 K": 0.723, "300 K": 0.775, "400 K": 0.842, "500 K": 0.879, "600 K": 0.901}, "notes_on_the_results": {"cautions": ["In this cell, some interpolated modes away from Γ are imaginary, and are left out."]}}, "dielectric_response": {"method": "Perturbation theory in r²SCAN+rVV10 by our DFT code, on a shifted 2×2×2 mesh, with the ions' part from the harmonic modes at Γ. One soft mode can dominate that part in a cell.", "known_error": "These weren't themselves checked against measurements. In 356 oxide cells both constants were a median 2% above those of a method in VASP, whose static constant erred by about 25% against measured oxides. That one was 1.6 to 1.8 times too high for five of nine films with much La or Zr, and only 0.4 to 0.6 of the four highest measured constants, those of Nb₂O₅, SrTa₂O₆, LaLuO₃ and a bismuth borate.", "electronic_dielectric_constant": 5.55, "static_dielectric_constant": 21.4, "mean_born_charges_e": {"Hf": 4.73, "N": -3.26, "O": -2.68, "Y": 3.82, "Zr": 4.82}}, "notes_on_the_results": {"remarks": ["1 of the 6 melts showed Bragg peaks at first, and ended amorphous only when cooled again, faster."]}, "run_times": ["r²SCAN+rVV10 relaxation, perturbation theory with a field and Allen–Feldman sums in our DFT code (102 atoms): 966 s on 16 vCPUs (AMD EPYC)."]}